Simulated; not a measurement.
{"formula": "SrCa3O4", "space_group": "Pm-3m", "property": "point defect", "of": {"defect": "N on O's site", "site": ["O", "1b", 0.5, 0.5, 0.5]}, "method": {"name": "r²SCAN supercell at one k-point, searched from several starting structures in PBEsol, relaxed in VASP, given its energies by single points in our DFT code, corrected for its size, and set against HSE06's band edges", "program": "VASP 6.6.1 for the supercells' structures, with our DFT code for their energies, our DFT code for the band edges and the permittivity, and pydefect 0.10.1 for the correction", "known_error": "Twenty-four acceptors' levels were 0.26 eV from measured ones on average, and mostly too deep; formation energies were 0.5 eV off for Schottky and Frenkel pairs, nearly all in halides, and a like calculation of neutral oxygen vacancies was 0.8 eV off. All those tests but the oxygen vacancies' had VASP's energies for the supercells, and not our DFT code's. The cells weren't relaxed again in our DFT code, which would usually change the energies only slightly. A capture's relaxation and emission peak are more sensitive to that."}, "notes": ["Each charge's spin was chosen at a k-point that splits degenerate levels, and in PBEsol unless another came close there, so a higher one may be the true one. Only the nearest neighbours are listed, so longer bonds may be left out. HSE06 often makes so wide a gap too narrow, by a few tenths of an eV or, in the widest, by over 2 eV, so levels may lie further from one edge or both than is given, and one just inside the true gap may be missed. The edges' error also passes into the formation energies of charged states, and of those with a shallow or localised carrier.", "The remaining notes are on the crystal's structure and ground state.", "The gap in r²SCAN is typically 20 to 30% too narrow, by our tests."], "caution": "Some of these results are doubtful; see the notes after them.", "structure": {"cell": {"a": 4.901}, "sites": [["Sr", "1a", 0, 0, 0], ["Ca", "3c", 0, 0.5, 0.5], ["O", "1b", 0.5, 0.5, 0.5], ["O", "3d", 0.5, 0, 0]], "relaxed_in": "r²SCAN", "starting_structure": "a calculated one from the Materials Project"}, "values": {"host_band_gap_eV": 5.03, "stable_charges": [1, 0, -1], "transition_levels": [{"charges": "+1/0", "above_valence_band_eV": 0.94, "below_conduction_band_eV": 4.08}, {"charges": "0/-1", "above_valence_band_eV": 2.1, "below_conduction_band_eV": 2.93}], "formation_energy_with_fermi_level_at_valence_band_top_eV": {"+1": 0.23, "0": 1.17, "-1": 3.27}, "formation_energy_with_fermi_level_in_mid_gap_eV": 0.76, "growth_for_these_energies": {"favours_the_defect": "most", "chemical_potentials_from_elements_at_0_K_eV": {"N": -1.03, "O": -5.44}, "in_equilibrium_with": ["the phases into which the crystal would decompose, in its place", "N₂ gas at 1000 K and 1 bar", "solid SrO from the Materials Project", "solid Sr₂N from the Materials Project"]}, "unpaired_electrons": {"+1": 2, "0": 1, "-1": 0}, "capture_of_a_carrier": {"charge_before": 0, "captures": "electron", "zero_phonon_line_eV": 2.93, "relaxation_energy_eV": null, "mean_phonon_energy_meV": null, "huang_rhys_factor": null, "classical_barrier_to_nonradiative_capture_eV": null, "emission_peak_if_radiative_eV": null, "emission_width_at_300_K_eV": null}}, "ground_state": {"method": "r²SCAN", "program": "our DFT code", "energy_above_hull_meV_per_atom": 45, "magnetic_order": "none"}, "notes_on_the_results": {"notes": ["Charges from +1 to −1 were calculated, in a supercell of 64 atoms whose images lie 9.8 Å apart. There, at one mean-value k-point, away from Γ, VASP relaxed eleven defect structures with PBEsol, and then, with r²SCAN, the best at each charge that the defect held. A relaxation stops, often at its first step in the second functional, once it is predicted to gain under 4 meV more in the first or 8 meV in the second, and that gain is counted. One that runs out of steps may have up to 50 meV left. The size correction (after Kumagai and Oba) uses a static permittivity of 18.2. Of two sites it is on the one that is lowest at a charge of −1, by 0.41 eV in PBEsol. Its other charges were started only there, and on another site its levels may differ.", "Aligned by the mean electrostatic potential, HSE06's valence-band top lies 0.77 eV below r²SCAN's, and its conduction-band bottom 0.37 eV above r²SCAN's, whose gap is 3.88 eV with the supercell's settings. Unless it is said below, a deep level stays put while those edges move, so its depth changes by that edge's shift.", "The formation energies and levels are from single points in our DFT code with r²SCAN, at the same k-point, on the structures that VASP relaxed: the perfect cell's and the defect's at charges of +1, 0 and −1. The elements' energies are our DFT code's too, as the chemical potentials are. The structures, the spins, the orbitals that decide which states count and the relaxation that follows a capture are VASP's. So are r²SCAN's own gap and band edges above.", "At a charge of −1, it has 6 Ca at 2.41 Å, where O had 6 Ca at 2.45 Å. At a charge of 0, with one unpaired electron and 84% of the atoms' spin on one N, it has 6 Ca at 2.49 Å, where O had 6 Ca at 2.45 Å. At a charge of +1, with two unpaired electrons and 77% of the atoms' spin on one N, it has 6 Ca at 2.58 Å, where O had 6 Ca at 2.45 Å.", "These energies put the crystal 45 meV per atom above its competing phases of other formulas, so it is taken as level with them, which narrows the chemical potentials' range or fixes them.", "At a charge of 0 the defect can capture an electron from the conduction-band bottom, which frees 2.93 eV. The energy that the atoms then give to phonons is too sensitive to the small forces that were left on the initial structure, so it isn't given, and nor is what follows from it. Any error in HSE06's gap passes into these energies.", "N₂ and O₂ are taken as no richer than at 1000 K and 1 bar, and all else is at 0 K. With the Fermi level less than 1.76 eV below the conduction-band bottom its energy is below zero, so it would form until it had pushed the Fermi level back."]}, "run_times": {"this_property": ["Our DFT code, r²SCAN single point, 5 runs: from 4 s (8 atoms, 5×5×5 k-mesh) to 3.1 min (64 atoms, 1 k-point, spin-polarised, charged cell) on 4 vCPUs (Intel Xeon), summing to 6.1 min.", "Our DFT code, HSE06 single point (8 atoms, 54 k-points): 6 s on 16 vCPUs (Intel Xeon).", "Our DFT code, r²SCAN single point with band energies (8 atoms, 256 k-points, bands at 4 k-points): 6 s on 4 vCPUs (Intel Xeon 6975P-C).", "Our DFT code, r²SCAN DFPT Γ-point phonons, permittivity and Born charges with their ground state (8 atoms, 5×5×5 k-mesh, further k-points of its own for the field's response): 37 s on 4 vCPUs (Intel Xeon Platinum 8375C).", "pydefect, finite-size charge corrections, 13 runs: 2 to 3 s each on 4 vCPUs (AMD EPYC), summing to 31 s.", "Its runs, timed or not, include those on the perfect crystal, and any on an element, but not those behind its hull of competing phases."]}}